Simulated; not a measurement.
{"formula": "RbReCl4", "space_group": "Cmcm", "property": "effective masses", "method": {"name": "r²SCAN+rVV10 without spin–orbit coupling or phonons, as the bare bands' conductivity masses, averaged over each edge's carriers at 300 K", "program": "The DFT code and BoltzTraP2 26.3.1"}, "notes": ["A carrier's mass is the harmonic mean over directions.", "The distance to the next band is the least at one k-point, among the states within 0.1 eV of the edge.", "A density-of-states mass gives the effective density of states at 300 K, and can lie under the conductivity mass where a band isn't parabolic.", "Values are capped at 50 mₑ. A heavier mass is only rough, and the interpolation's noise can make it far too light.", "Coordinates of k are in the reciprocal axes of the conventional cell.", "The remaining notes are on the crystal's structure and ground state.", "The gap of a halide in r²SCAN+rVV10 is typically 25 to 35% too narrow, by our tests."], "caution": "Some of these results are doubtful; see the notes after them.", "values": {"electron_mass_mₑ": 9.0, "electron_masses_by_direction_mₑ": {"along c": 5.4, "along a": 7.6, "along b": "over 50"}, "electron_density_of_states_mass_mₑ": 6.6, "effective_density_of_conduction_states_at_300_K_per_cm3": 4.2e+20, "conduction_bottom_at": "zone-boundary point k = (0, 1, 0)", "distance_to_the_next_conduction_band_eV": 0.0, "hole_mass_mₑ": 4.2, "hole_masses_by_direction_mₑ": {"along a": 2.6, "along c": 3.4, "along b": 26}, "hole_density_of_states_mass_mₑ": 3.9, "effective_density_of_valence_states_at_300_K_per_cm3": 2e+20, "valence_top_at": "Γ", "distance_to_the_next_valence_band_eV": 0.0}, "structure": {"cell": {"a": 10.386, "b": 14.893, "c": 11.979}, "sites": [["Rb", "4c", 0, 0.2451, 0.25], ["Rb", "8e", 0.2465, 0, 0], ["Re", "4c", 0, 0.8515, 0.25], ["Re", "8f", 0, 0.2902, 0.6486], ["Cl", "4c", 0, 0.0263, 0.25], ["Cl", "4c", 0, 0.5695, 0.25], ["Cl", "8f", 0, 0.1488, 0.5474], ["Cl", "8f", 0, 0.3766, 0.0384], ["Cl", "8g", 0.2194, 0.8819, 0.25], ["Cl", "16h", 0.2184, 0.3053, 0.6198]], "relaxed_in": "r²SCAN+rVV10", "starting_structure": "a calculated one from the Materials Project"}, "ground_state": {"method": "r²SCAN+rVV10", "program": "dft", "energy_above_hull_meV_per_atom": 46, "magnetic_order": "none"}, "notes_on_the_results": {"notes": ["Electrons, whose edge lies at the zone-boundary point k = (0, 1, 0): 5.38 mₑ along c, 7.61 along a and 62 along b, with a harmonic mean of 9.00. Their density-of-states mass, with all bands and valleys, is 6.57 mₑ. At the edge's own wavevector, the next band lies 0.16 eV higher. Among the states within 0.1 eV of the edge, that vertical distance falls to zero."], "on_the_method": {"known_error": "We have no test on bands as narrow as its electrons' and holes', whose masses depend strongly on the functional, and whose real carriers often hop as small polarons."}}, "run_times": {"this_property": ["r²SCAN+rVV10 single point with band energies, 5 runs (36 atoms, 16 k-points): from 16 s (bands at 18 k-points) to 2.1 min (bands at 320 k-points) on 16 vCPUs (AMD EPYC), summing to 6.5 min.", "BoltzTraP2, band interpolation and Boltzmann transport (36 atoms, 6 bands, 219 irreducible k-points): 3 s on 4 vCPUs (AMD EPYC).", "Together these used 1.7 vCPU-hours."]}}